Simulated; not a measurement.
{"material": "amorphous La₉₀Al₁₀ oxynitride with 20% N", "family": "amorphous high-κ oxides", "design": {"base": "La", "second": "Al", "second_percent": 10, "third": null, "third_percent": 0, "fourth": null, "fourth_percent": 0, "nitrogen": 20}, "nominal_atomic_percent": {"Al": 4.23, "La": 38.08, "N": 11.54, "O": 46.15}, "method": "One cell of this glass, which learned potentials quenched from the melt and DFT then relaxed. One cell's values scatter about the glass's. Springs kept the hot anions from pairing. So fast a quench leaves more disorder than a real glass has, and the composition may really crystallise or unmix. VASP then calculated the cells in r²SCAN+rVV10 at one k-point, without spin. A cell counts as relaxed if no force is over 0.15 eV/Å. A learned potential proposes how the ions follow a strain or a field, and directions in which it slides are pinned. That can leave one cell's modulus a fifth too high. The moduli are Voigt's averages, an upper bound. Neighbours are counted within 1.32 times the cation's usual distance to its three nearest anions, and their means are over the cations. The mean bond length averages each kind of bond's median. The formation energy is from the elements' crystals and molecules, whose runs had their own cutoff and k-meshes, with no correction. The electrons' responses are plain r²SCAN's. The spectrum is of independent electrons on a finer mesh, with the empty bands raised by HSE06's shift. Tauc's line is fitted where α is 30,000 to 200,000 per cm, and no gap is given where it ends well below the cells' lowest transitions. The index is at 633 nm, from ε∞ in a finite field, with that spectrum's dispersion.", "check_against_measurements": {"summary": "Against measurements on dense films and bulk glasses of oxides and oxynitrides, this method's mean error, and its root-mean-square error in a change, were: density 1% low and 5% (45 cases); Young's modulus 18% low and 21% (29 cases); index 1% high and 3% (34 cases); dielectric constant κ 3% low and 37% (76 cases); Tauc gap 13% low and 23% (31 cases, and 1 with no value). Over amorphous materials of all sorts, they were 1% high and 2% for 50 bond lengths, and 1% high and 13% for 53 coordination numbers. No formation energy or thermal conductivity was compared.", "properties": {"density": {"bar": "met", "least_change_taken_as_resolved": "12%"}, "Young's modulus": {"bar": "missed, with an error in a change of 21% (23% among films), against a bar of 11% and 64% for predicting no change", "least_change_taken_as_resolved": "26%"}, "refractive index": {"bar": "missed, with an error in a change of 4.1% among films, against a bar of 3.5% and 19% for predicting no change", "least_change_taken_as_resolved": "7%"}, "dielectric constant κ": {"bar": "missed, with an error in a change of 37% (45% among films), against a bar of 15% and 90% for predicting no change", "least_change_taken_as_resolved": "57%"}, "Tauc gap": {"bar": "missed, with an error in a change of 23%, against a bar of 9% and 39% for predicting no change", "least_change_taken_as_resolved": "26%"}, "mean bond length": {"bar": "missed, with an error in a change of 2.7% among films, against a bar of 2% and 22% for predicting no change", "least_change_taken_as_resolved": "4%"}, "mean coordination number": {"bar": "missed, with an error in a change of 13% (15% among films), against a bar of 10% and 69% for predicting no change", "least_change_taken_as_resolved": "17%"}}}, "known_limit": "In the comparison with measurements, five of nine films with much La or Zr had a calculated κ of 1.6 to 1.8 times the measured one, though two of LaLuO₃ had a third too little. So a rise in κ that comes from adding either may not be real.", "atoms_in_the_cell": {"Al": 4, "La": 38, "N": 12, "O": 45}, "density_g_per_cm3": 6.016, "youngs_modulus_gpa": 72.834, "mean_coordination": 5.595, "mean_bond_length_angstrom": 2.406, "formation_energy_ev_per_atom": -3.094, "static_dielectric_constant": 26.183, "refractive_index": 2.229, "tauc_gap_ev": 3.469, "bulk_modulus_gpa": 71.621, "shear_modulus_gpa": 27.371, "electronic_dielectric_constant": 4.708, "hse06_gap_between_levels_at_gamma_ev": 3.173, "failures": [], "structure_from_the_learned_potential": {"cubic_cell_side_angstrom": 12.013, "positions_angstrom": {"Al": [[7.189, 2.883, 2.111], [2.874, 5.047, 4.275], [0.102, 4.826, 3.458], [8.137, 0.649, 3.138]], "La": [[5.504, 7.144, 10.149], [5.331, 1.434, 5.286], [3.043, 7.244, 6.604], [4.755, 0.178, 1.02], [2.112, 5.963, 9.939], [3.654, 7.875, 1.704], [8.052, 0.883, 11.803], [9.205, 4.136, 4.066], [11.88, 9.034, 7.674], [7.568, 7.072, 7.281], [8.654, 11.147, 6.683], [4.585, 4.107, 0.653], [11.318, 3.552, 9.428], [6.507, 9.607, 3.352], [1.816, 2.973, 6.63], [0.689, 7.809, 3.662], [2.82, 9.624, 10.115], [10.942, 11.883, 9.614], [5.835, 5.66, 4.379], [9.6, 9.865, 1.416], [7.702, 6.604, 1.362], [5.334, 9.822, 6.818], [8.119, 2.418, 7.493], [11.465, 11.833, 4.439], [10.284, 7.663, 10.589], [2.119, 2.26, 2.818], [11.564, 5.258, 0.571], [0.756, 10.65, 0.802], [11.427, 5.643, 6.631], [3.049, 10.827, 3.985], [2.295, 2.058, 10.655], [9.526, 7.933, 4.72], [5.427, 0.693, 8.948], [7.785, 10.098, 10.081], [11.008, 1.908, 0.933], [4.926, 4.14, 8.011], [2.086, 11.832, 7.399], [7.723, 4.203, 10.756]], "N": [[7.698, 11.282, 2.035], [0.477, 3.208, 11.507], [1.362, 4.045, 4.523], [6.613, 8.802, 8.691], [7.386, 4.589, 2.702], [3.458, 7.626, 11.359], [3.728, 1.87, 7.582], [10.872, 5.941, 4.308], [10.557, 11.681, 11.955], [6.418, 2.567, 0.482], [11.107, 3.715, 2.429], [6.637, 0.347, 6.962]], "O": [[2.924, 6.839, 4.129], [11.181, 11.068, 6.63], [5.418, 7.497, 6.063], [3.872, 4.323, 2.994], [0.641, 1.665, 8.689], [3.962, 10.886, 8.54], [6.909, 5.546, 8.935], [3.327, 2.125, 0.755], [8.025, 6.102, 5.129], [6.638, 2.734, 9.171], [8.789, 1.945, 2.014], [1.594, 0.689, 5.2], [2.629, 11.47, 11.708], [5.2, 10.977, 4.807], [10.011, 7.412, 7.228], [4.546, 10.057, 2.109], [6.509, 3.434, 6.23], [11.03, 9.704, 3.541], [11.457, 8.541, 0.3], [1.893, 9.372, 2.435], [2.867, 9.807, 6.142], [3.725, 4.831, 5.876], [1.72, 7.968, 8.721], [7.768, 9.311, 5.683], [0.938, 10.676, 9.146], [8.359, 8.558, 11.747], [3.826, 0.849, 3.212], [8.698, 0.159, 8.968], [1.175, 4.69, 7.997], [0.698, 7.591, 5.983], [9.158, 0.448, 4.597], [6.782, 1.778, 3.496], [10.067, 3.737, 7.196], [0.555, 0.465, 2.308], [4.026, 6.258, 8.561], [9.314, 5.72, 11.809], [5.736, 7.334, 2.618], [0.952, 5.951, 2.277], [6.169, 11.692, 11.068], [9.538, 2.566, 10.776], [3.593, 3.983, 10.429], [11.706, 5.828, 10.177], [10.065, 9.628, 9.235], [8.468, 8.309, 2.769], [6.195, 5.666, 11.816]]}}, "structure_relaxed_by_dft": {"cubic_cell_side_angstrom": 12.009, "positions_angstrom": {"Al": [[7.213, 2.872, 2.084], [2.874, 5.067, 4.24], [0.119, 4.825, 3.452], [8.127, 0.658, 3.161]], "La": [[5.495, 7.12, 10.159], [5.271, 1.449, 5.237], [3.014, 7.245, 6.567], [4.747, 0.155, 1.038], [2.119, 5.97, 9.939], [3.642, 7.823, 1.759], [8.044, 0.84, 11.803], [9.228, 4.12, 4.031], [11.859, 9.019, 7.702], [7.55, 7.113, 7.282], [8.635, 11.137, 6.772], [4.622, 4.107, 0.632], [11.35, 3.532, 9.434], [6.5, 9.59, 3.368], [1.824, 2.969, 6.613], [0.648, 7.811, 3.63], [2.874, 9.628, 10.114], [10.902, 11.873, 9.64], [5.862, 5.612, 4.408], [9.617, 9.829, 1.452], [7.713, 6.593, 1.372], [5.296, 9.835, 6.801], [8.091, 2.493, 7.297], [11.422, 11.874, 4.457], [10.248, 7.637, 10.606], [2.063, 2.31, 2.729], [11.582, 5.24, 0.57], [0.772, 10.612, 0.776], [11.411, 5.636, 6.621], [3.003, 10.843, 3.983], [2.346, 2.035, 10.629], [9.542, 7.947, 4.749], [5.486, 0.715, 8.94], [7.714, 10.065, 10.165], [11.005, 1.887, 0.919], [4.917, 4.162, 7.977], [2.041, 11.818, 7.429], [7.742, 4.175, 10.725]], "N": [[7.716, 11.269, 2.05], [0.558, 3.174, 11.506], [1.376, 4.057, 4.516], [6.548, 8.838, 8.711], [7.405, 4.57, 2.705], [3.428, 7.593, 11.391], [3.782, 1.904, 7.516], [10.878, 5.939, 4.271], [10.597, 11.634, 11.961], [6.49, 2.577, 0.423], [11.175, 3.667, 2.432], [6.653, 0.398, 6.933]], "O": [[2.887, 6.856, 4.116], [11.159, 11.065, 6.652], [5.408, 7.528, 6.03], [3.875, 4.392, 2.941], [0.67, 1.669, 8.68], [3.947, 10.94, 8.531], [6.944, 5.584, 8.931], [3.373, 2.126, 0.734], [8.056, 6.1, 5.157], [6.684, 2.763, 9.043], [8.808, 1.94, 2.043], [1.517, 0.678, 5.257], [2.682, 11.443, 11.714], [5.163, 11.002, 4.798], [10.004, 7.39, 7.273], [4.535, 10.042, 2.134], [6.494, 3.534, 6.093], [11.005, 9.73, 3.571], [11.404, 8.425, 0.392], [1.877, 9.367, 2.441], [2.844, 9.797, 6.131], [3.749, 4.856, 5.821], [1.728, 7.978, 8.701], [7.78, 9.338, 5.7], [0.92, 10.668, 9.232], [8.338, 8.502, 11.785], [3.742, 0.903, 3.249], [8.587, 0.102, 9.152], [1.194, 4.707, 7.967], [0.625, 7.62, 5.955], [9.125, 0.544, 4.657], [6.727, 1.755, 3.43], [10.118, 3.706, 7.22], [0.572, 0.423, 2.299], [4.034, 6.293, 8.532], [9.323, 5.674, 11.817], [5.742, 7.32, 2.618], [0.981, 5.926, 2.261], [6.107, 11.666, 11.108], [9.6, 2.54, 10.799], [3.665, 3.978, 10.37], [11.7, 5.831, 10.165], [10.017, 9.619, 9.252], [8.474, 8.3, 2.8], [6.233, 5.655, 11.797]]}}, "run_times": ["melt and quench on the learned potential PET-MAD-S 1.6 (with VASP's single points, to correct its pressure), 6 runs (97 to 104 atoms): 5,110 to 9,620 s each on 4 vCPUs (AMD EPYC, Intel Xeon).", "r²SCAN+rVV10 relaxation in VASP, 6 runs (97 to 104 atoms): 504 to 3,760 s each on 16 vCPUs (AMD EPYC, Intel Xeon).", "r²SCAN response to a field in VASP, 4 runs (97 to 99 atoms): 2,138 to 5,522 s each on 16 vCPUs (AMD EPYC, Intel Xeon).", "r²SCAN+rVV10 force constants in VASP, 4 runs (97 to 99 atoms): 1,301 to 1,868 s each on 16 vCPUs (AMD EPYC, Intel Xeon).", "r²SCAN+rVV10 elastic constants in VASP, 6 runs (97 to 104 atoms): 2,280 to 5,053 s each on 16 vCPUs (AMD EPYC, Intel Xeon).", "HSE06 levels in VASP, 4 runs (97 to 99 atoms): 512 to 591 s each on 16 vCPUs (AMD EPYC, Intel Xeon).", "r²SCAN optical spectrum in VASP, 4 runs (97 to 99 atoms): 1,578 to 2,293 s each on 16 vCPUs (AMD EPYC).", "r²SCAN response to a field in VASP (again, by damped steps, as the Born charges had missed their sum rule) (97 atoms): 8,061 s on 16 vCPUs (AMD EPYC)."]}